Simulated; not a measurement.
{"formula": "Tl2ErBiS4", "space_group": "P2/m", "property": "Bader charges", "method": {"name": "r²SCAN+rVV10, with Bader's analysis of the density", "program": "Our DFT code (and our DFT code for the ground state's spin–orbit coupling)", "known_error": "In our tests on ten compounds of lanthanides with 4f in the core, our DFT code's charge on the lanthanide was 0.03 to 0.08 e higher than VASP's, and no other element's differed by more."}, "notes": ["Sites are numbered by element in the order of the structure's list, and are given only where an element's atoms differ by 0.05 e or more.", "A Bader charge is not an oxidation state: in a salt it's usually smaller, and in an alloy it also counts how the atoms share the space.", "Our own script averages the atoms' charges, and gives any maximum of the density on a bond between two like atoms of a non-metal or metalloid to those atoms.", "The values leave out spin–orbit coupling.", "The remaining notes are on the crystal's structure and ground state.", "Er is calculated as trivalent, with its 4f electrons held in the core, so their moment and levels are left out. Its PAW file is pslibrary's, regenerated with an added f projector that was set by agreement with VASP.", "The ground state's two gaps alone don't show whether spin–orbit coupling has inverted the bands.", "Without spin–orbit coupling, the gap in r²SCAN+rVV10 of a compound of Pb, Bi or Po can be far wider than the real one, as it is in PbTe and Bi₂Te₃.", "With spin–orbit coupling a gap in r²SCAN+rVV10 is usually too narrow, unless the bands are inverted, so it needn't be nearer the real one than the gap without."], "structure": {"cell": {"a": 6.999, "b": 4.011, "c": 7.756, "beta": 107.25}, "sites": [["Tl", "1a", 0, 0, 0], ["Tl", "1e", 0.5, 0.5, 0], ["Er", "1f", 0, 0.5, 0.5], ["Bi", "1g", 0.5, 0, 0.5], ["S", "2m", 0.2245, 0, 0.7009], ["S", "2n", 0.2541, 0.5, 0.2929]], "relaxed_in": "r²SCAN+rVV10", "starting_structure": "a calculated one from the Alexandria database"}, "values": {"mean_charges_e": {"Tl": 0.61, "Er": 1.96, "Bi": 1.37, "S": -1.14}, "charges_of_unlike_sites_e": {"S1": -1.19, "S2": -1.09}, "mean_basin_volumes_Å3": {"Tl": 29.3, "Er": 15.1, "Bi": 21.6, "S": 28.2}}, "ground_state": {"method": "r²SCAN+rVV10", "program": "Our DFT code, and our DFT code for spin–orbit coupling", "energy_above_hull_meV_per_atom": 1, "magnetic_order_without_4f_moments": "none"}, "notes_on_the_results": {"notes": ["The remaining notes are on the crystal's structure and ground state.", "The earlier builds can't add it with PAW files that hold 4f electrons in the core. The two runs' gaps are 0.51 eV with the coupling and 0.94 eV without it. The gap with the coupling is given as it stands, so its difference from the ground state's own gap includes the change of PAW data."]}, "run_times": {"this_property": ["Our DFT code, r²SCAN+rVV10 single point with Bader charges (8 atoms, 200 k-points): 40 s on 4 vCPUs (Intel Xeon)."]}}